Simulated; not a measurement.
{"material": "amorphous Si₆₈B₃₂ oxide", "family": "silicate glasses and oxynitrides", "design": {"base": "Si", "second": "B", "second_percent": 32, "third": null, "third_percent": 0, "fourth": null, "fourth_percent": 0, "nitrogen": 0}, "nominal_atomic_percent": {"B": 11.27, "O": 64.79, "Si": 23.94}, "method": "One cell of this glass, which learned potentials quenched from the melt and DFT then relaxed. One cell's values scatter about the glass's. Springs kept the hot anions from pairing. So fast a quench leaves more disorder than a real glass has, and the composition may really crystallise or unmix. VASP then calculated the cells in r²SCAN+rVV10 at one k-point, without spin. A learned potential proposes how the ions follow a strain or a field, and directions in which it slides are pinned. That can leave one cell's modulus a fifth too high. The moduli are Voigt's averages, an upper bound. Neighbours are counted within 1.32 times the cation's usual distance to its three nearest anions, and their means are over the cations. The mean bond length averages each kind of bond's median. The formation energy is from the elements' crystals and molecules, with no correction. The electrons' responses are plain r²SCAN's. The spectrum is of independent electrons on a finer mesh, with the empty bands raised by HSE06's shift. Tauc's line is fitted where α is 30,000 to 200,000 per cm, and no gap is given where it ends well below the cells' lowest transitions. The index is at 633 nm, from ε∞ in a finite field, with that spectrum's dispersion.", "check_against_measurements": {"summary": "Against measurements on dense films and bulk glasses of oxides and oxynitrides, this method's mean error, and its root-mean-square error in a change, were: density 1% low and 5% (45 cases); Young's modulus 18% low and 21% (29 cases); index 1% high and 3% (34 cases); dielectric constant κ 3% low and 37% (76 cases); Tauc gap 13% low and 23% (31 cases, and 1 with no value). Over amorphous materials of all sorts, they were 1% high and 2% for 50 bond lengths, and 1% high and 13% for 53 coordination numbers. No formation energy or thermal conductivity was compared.", "properties": {"density": {"bar": "met", "least_change_taken_as_resolved": "12%"}, "Young's modulus": {"bar": "missed, with an error in a change of 21% (23% among films), against a bar of 11% and 64% for predicting no change", "least_change_taken_as_resolved": "26%"}, "refractive index": {"bar": "missed, with an error in a change of 4.1% among films, against a bar of 3.5% and 19% for predicting no change", "least_change_taken_as_resolved": "7%"}, "dielectric constant κ": {"bar": "missed, with an error in a change of 37% (45% among films), against a bar of 15% and 90% for predicting no change", "least_change_taken_as_resolved": "57%"}, "Tauc gap": {"bar": "missed, with an error in a change of 23%, against a bar of 9% and 39% for predicting no change", "least_change_taken_as_resolved": "26%"}, "mean bond length": {"bar": "missed, with an error in a change of 2.7% among films, against a bar of 2% and 22% for predicting no change", "least_change_taken_as_resolved": "4%"}, "mean coordination number": {"bar": "missed, with an error in a change of 13% (15% among films), against a bar of 10% and 69% for predicting no change", "least_change_taken_as_resolved": "17%"}}}, "atoms_in_the_cell": {"B": 12, "O": 66, "Si": 24}, "density_g_per_cm3": 2.007, "youngs_modulus_gpa": 43.679, "mean_coordination": 3.667, "mean_bond_length_angstrom": 1.553, "formation_energy_ev_per_atom": -2.797, "static_dielectric_constant": 3.402, "refractive_index": 1.439, "tauc_gap_ev": 8.137, "bulk_modulus_gpa": 24.806, "shear_modulus_gpa": 18.101, "electronic_dielectric_constant": 2.051, "hse06_gap_between_levels_at_gamma_ev": 7.37, "failures": [], "structure_from_the_learned_potential": {"cubic_cell_side_angstrom": 11.545, "positions_angstrom": {"B": [[0.794, 6.936, 10.595], [6.658, 5.994, 6.272], [8.606, 7.622, 6.082], [4.051, 3.363, 5.177], [9.056, 4.72, 9.5], [2.266, 4.25, 4.033], [6.796, 4.602, 8.326], [8.822, 4.208, 0.225], [4.91, 5.767, 4.523], [4.66, 3.744, 9.313], [1.27, 6.444, 4.763], [11.1, 2.716, 6.583]], "O": [[6.365, 2.65, 0.693], [10.982, 3.549, 3.091], [2.111, 7.527, 4.931], [1.987, 3.76, 0.169], [1.344, 3.766, 9.147], [3.81, 4.549, 9.998], [1.781, 6.061, 10.297], [7.846, 6.586, 6.491], [7.306, 1.1, 10.186], [0.792, 8.14, 9.942], [8.885, 4.558, 1.539], [1.638, 1.952, 2.129], [6.004, 4.042, 9.274], [11.382, 1.093, 0.518], [11.397, 6.58, 11.533], [8.716, 5.129, 10.779], [2.814, 3.128, 4.651], [5.547, 0.665, 7.677], [11.092, 2.13, 7.849], [9.304, 8.12, 0.175], [4.137, 6.496, 3.639], [2.908, 0.801, 7.4], [11.427, 4.064, 6.775], [9.807, 0.516, 9.921], [10.408, 10.58, 5.959], [8.025, 0.729, 1.145], [2.276, 4.398, 2.681], [1.821, 5.205, 4.87], [8.16, 4.645, 8.484], [8.887, 2.596, 3.58], [5.811, 1.95, 3.321], [6.206, 5.065, 7.173], [9.168, 7.728, 4.834], [5.895, 6.415, 5.217], [7.053, 11.153, 3.348], [10.83, 2.075, 5.433], [8.846, 2.884, 11.401], [7.381, 9.749, 1.124], [1.367, 10.926, 1.955], [0.061, 8.599, 6.41], [4.777, 4.427, 4.7], [8.915, 8.535, 7.048], [3.983, 2.653, 1.519], [1.759, 10.088, 8.352], [9.891, 10.53, 0.491], [10.072, 7.039, 2.375], [4.157, 2.623, 8.736], [1.538, 10.79, 5.775], [9.176, 5.269, 4.012], [0.499, 10.706, 10.51], [0.289, 9.491, 3.832], [10.665, 9.679, 8.602], [4.565, 2.557, 6.145], [7.109, 0.951, 5.594], [11.504, 6.573, 4.483], [2.595, 8.648, 2.693], [3.799, 9.971, 6.777], [10.376, 4.428, 9.286], [0.265, 8.657, 1.361], [8.097, 10.067, 10.18], [4.84, 11.465, 4.748], [11.037, 0.845, 3.149], [5.489, 0.283, 1.364], [8.046, 11.445, 7.921], [4.487, 8.868, 4.559], [6.341, 10.075, 6.302]], "Si": [[5.36, 1.894, 1.738], [3.353, 7.899, 3.94], [10.29, 9.359, 7.07], [8.639, 9.582, 0.09], [0.579, 9.613, 9.334], [2.47, 10.816, 7.108], [11.474, 3.657, 8.396], [8.316, 11.545, 9.514], [10.777, 11.508, 11.098], [10.473, 2.166, 3.873], [4.285, 1.653, 7.461], [2.215, 4.511, 10.303], [10.628, 7.612, 0.981], [0.578, 0.79, 1.929], [4.866, 10.051, 5.577], [6.967, 11.184, 1.741], [6.803, 0.001, 6.892], [10.0, 6.67, 3.938], [2.47, 3.205, 1.6], [0.26, 9.885, 5.38], [6.217, 0.675, 4.26], [1.16, 9.408, 2.465], [7.626, 1.855, 0.046], [9.403, 4.053, 2.978]]}}, "structure_relaxed_by_dft": {"cubic_cell_side_angstrom": 11.545, "positions_angstrom": {"B": [[0.796, 6.944, 10.584], [6.629, 6.011, 6.304], [8.588, 7.64, 6.059], [4.03, 3.35, 5.18], [9.089, 4.742, 9.522], [2.239, 4.245, 4.047], [6.812, 4.622, 8.367], [8.85, 4.19, 0.236], [4.883, 5.761, 4.535], [4.686, 3.74, 9.332], [1.262, 6.454, 4.772], [11.129, 2.688, 6.598]], "O": [[6.36, 2.655, 0.68], [11.014, 3.515, 3.124], [2.11, 7.537, 4.936], [1.991, 3.784, 0.166], [1.375, 3.78, 9.138], [3.829, 4.555, 10.0], [1.797, 6.081, 10.283], [7.818, 6.617, 6.488], [7.284, 1.079, 10.177], [0.773, 8.151, 9.937], [8.921, 4.492, 1.561], [1.654, 1.947, 2.101], [6.034, 4.03, 9.309], [11.357, 1.098, 0.529], [11.398, 6.575, 11.519], [8.777, 5.141, 10.813], [2.787, 3.119, 4.66], [5.549, 0.656, 7.667], [11.124, 2.122, 7.883], [9.295, 8.114, 0.176], [4.119, 6.489, 3.638], [2.91, 0.801, 7.421], [11.452, 4.045, 6.774], [9.792, 0.516, 9.917], [10.408, 10.611, 5.938], [8.013, 0.732, 1.138], [2.251, 4.401, 2.692], [1.803, 5.21, 4.88], [8.174, 4.691, 8.519], [8.915, 2.553, 3.61], [5.813, 1.958, 3.318], [6.197, 5.09, 7.225], [9.15, 7.714, 4.809], [5.844, 6.416, 5.256], [7.038, 11.147, 3.339], [10.865, 2.036, 5.456], [8.826, 2.88, 11.361], [7.364, 9.753, 1.109], [1.38, 10.917, 1.915], [0.047, 8.617, 6.387], [4.756, 4.417, 4.704], [8.897, 8.579, 7.006], [3.988, 2.695, 1.526], [1.75, 10.09, 8.345], [9.875, 10.529, 0.489], [10.072, 6.998, 2.362], [4.182, 2.622, 8.748], [1.54, 10.804, 5.77], [9.202, 5.236, 4.032], [0.486, 10.716, 10.504], [0.3, 9.509, 3.817], [10.654, 9.685, 8.584], [4.551, 2.547, 6.147], [7.113, 0.945, 5.584], [11.496, 6.594, 4.49], [2.584, 8.63, 2.675], [3.794, 9.973, 6.769], [10.403, 4.438, 9.279], [0.246, 8.649, 1.357], [8.099, 10.053, 10.164], [4.833, 11.475, 4.746], [11.081, 0.816, 3.165], [5.473, 0.3, 1.36], [8.047, 11.438, 7.91], [4.473, 8.878, 4.543], [6.337, 10.07, 6.289]], "Si": [[5.354, 1.914, 1.735], [3.346, 7.897, 3.929], [10.279, 9.387, 7.047], [8.627, 9.575, 0.085], [0.566, 9.621, 9.327], [2.467, 10.821, 7.107], [11.5, 3.662, 8.399], [8.306, 11.535, 9.506], [10.761, 11.512, 11.098], [10.503, 2.126, 3.898], [4.288, 1.653, 7.47], [2.233, 4.531, 10.3], [10.62, 7.593, 0.974], [0.593, 0.784, 1.918], [4.859, 10.053, 5.566], [6.95, 11.186, 1.73], [6.803, 11.541, 6.882], [9.997, 6.654, 3.932], [2.466, 3.224, 1.599], [0.259, 9.908, 5.362], [6.215, 0.678, 4.252], [1.158, 9.406, 2.442], [7.612, 1.85, 0.029], [9.432, 4.013, 3.007]]}}, "run_times": ["melt and quench on the learned potential PET-MAD-S 1.6, 6 runs (97 to 102 atoms): 2,838 to 7,536 s each on 4 vCPUs (AMD EPYC, Intel Xeon).", "r²SCAN+rVV10 relaxation in VASP, 6 runs (97 to 102 atoms): 224 to 1,117 s each on 16 vCPUs (AMD EPYC, Intel Xeon).", "r²SCAN response to a field in VASP, 4 runs (97 to 102 atoms): 716 to 1,279 s each on 16 vCPUs (AMD EPYC, Intel Xeon).", "r²SCAN+rVV10 force constants in VASP, 4 runs (97 to 102 atoms): 377 to 779 s each on 16 vCPUs (AMD EPYC, Intel Xeon).", "r²SCAN+rVV10 elastic constants in VASP, 6 runs (97 to 102 atoms): 709 to 1,104 s each on 16 vCPUs (AMD EPYC, Intel Xeon).", "HSE06 levels in VASP, 4 runs (97 to 102 atoms): 144 to 156 s each on 16 vCPUs (AMD EPYC, Intel Xeon).", "r²SCAN optical spectrum in VASP, 4 runs (97 to 102 atoms): 311 to 654 s each on 16 vCPUs (AMD EPYC, Intel Xeon).", "r²SCAN response to a field in VASP (again, by damped steps, as the Born charges had missed their sum rule) (102 atoms): 1,024 s on 16 vCPUs (Intel Xeon)."]}